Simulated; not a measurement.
{"formula": "Sr2Ga2SiO7", "space_group": "P2_1", "property": "band gap under pressure", "method": {"name": "r²SCAN, from cells of slightly less and more volume with the shape and atoms relaxed, at 0 K", "program": "dft", "known_error": "In our tests of r²SCAN on nine mostly stiff crystals without moments, the gap's dE/d ln V was on average 1.0 eV from the measured one and its dE/dP 7 meV per GPa, though a soft crystal's error per GPa can be many times that."}, "notes": ["The remaining notes are on the crystal's structure and ground state.", "The gap in r²SCAN is typically 20 to 30% too narrow, by our tests."], "structure": {"cell": {"a": 5.315, "b": 7.971, "c": 7.98, "beta": 90.33}, "sites": [["Sr", "2a", -0.0002, 0, 0.4043], ["Sr", "2a", 0.0168, 0.3218, 0.0779], ["Ga", "2a", 0.4714, 0.5239, 0.893], ["Ga", "2a", 0.4982, 0.6654, 0.2556], ["Si", "2a", 0.4515, 0.8078, 0.6088], ["O", "2a", 0.194, 0.0238, 0.1134], ["O", "2a", 0.2477, 0.3069, 0.3954], ["O", "2a", 0.2985, 0.3342, 0.8189], ["O", "2a", 0.3015, 0.5823, 0.087], ["O", "2a", 0.3097, 0.7487, 0.433], ["O", "2a", 0.3195, 0.9904, 0.6499], ["O", "2a", 0.3288, 0.6826, 0.7486]], "relaxed_in": "r²SCAN", "starting_structure": "a guess, made by putting other elements into another crystal's structure, and relaxing or resizing it with learned potentials"}, "values": {"gap_slope_with_pressure_meV_per_GPa": 37.0, "gap_slope_with_log_volume_eV": -3.63, "least_direct_gap_slope_with_log_volume_eV": -3.29, "hydrostatic_bulk_modulus_GPa": 98.2}, "ground_state": {"method": "r²SCAN", "program": "dft", "energy_above_hull_meV_per_atom": 0, "band_gap_eV": 4.18, "magnetic_order": "none"}, "notes_on_the_results": {"notes": ["With 2% less and more volume (steps of 0.02 in ln V), and the shape and atoms relaxed, the pressure changes by +2.04 and −1.88 GPa, which is a bulk modulus of 98.2 GPa. Each 1% of volume changes a by 0.43%, b by 0.28% and c by 0.29%, and the angles too.", "The r²SCAN gap changes by +72 meV when squeezed and by −74 meV when stretched, so dE/d ln V is −3.63 eV and dE/dP is 37.0 meV per GPa.", "The least direct gap changes by +64 meV when squeezed and by −68 meV when stretched, so its dE/d ln V is −3.29 eV and its dE/dP is 33.5 meV per GPa."]}, "run_times": {"this_property": ["r²SCAN relaxation in a fixed cell, 7 runs (24 atoms, 126 k-points): from 26 s (2 steps) to 57 s (5 steps) on 16 vCPUs (AMD EPYC), summing to 5.3 min.", "r²SCAN single point with band energies, 3 runs (24 atoms, 24 k-points, bands at 57 k-points): 18 to 19 s each on 16 vCPUs (AMD EPYC), summing to 55 s.", "Together these used 99 vCPU-minutes."]}}